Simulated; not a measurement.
{"formula": "C14H14CdCl2N2O", "space_group": "P-1", "property": "electric field gradients and quadrupole couplings", "method": {"name": "r²SCAN+rVV10", "program": "dft", "known_error": "In our tests on 74 crystals, 83 quadrupole couplings of various elements lay typically 10% from the measured ones, and within 25% four times in five, though small ones can be far off."}, "notes": ["The gradients are for atoms at rest. Vzz is the tensor's principal value of largest size. A coupling is the size of eQVzz/h, for the isotope's tabulated quadrupole moment Q (Stone, IAEA, INDC(NDS)-0833, 2021). A site's number counts its element's sites in the structure's order.", "Our tests had no ²H, and no ¹⁴N in a molecule. Where water or a CH₃, NH₃ or NH₄ group turns, a measured coupling is an average, and can be far smaller.", "The remaining notes are on the crystal's structure and ground state.", "In a crystal of molecules, the gap in r²SCAN+rVV10 was typically 35 to 45% narrower than by G₀W₀ in our tests."], "caution": "Some of these results are doubtful; see the notes after them.", "structure": {"cell": {"a": 7.677, "b": 9.196, "c": 10.518, "alpha": 94.27, "beta": 92.35, "gamma": 96.35}, "sites": [["N", "2i", 0.2312, 0.394, 0.1818], ["N", "2i", 0.2524, 0.5509, 0.972], ["H", "2i", 0.0471, 0.2314, 0.4852], ["H", "2i", 0.0859, 0.4097, 0.5654], ["H", "2i", 0.1512, 0.9767, 0.8071], ["H", "2i", 0.1521, 0.8109, 0.9809], ["H", "2i", 0.2373, 0.8694, 0.4709], ["H", "2i", 0.1522, 0.0027, 0.5769], ["H", "2i", 0.2456, 0.1147, 0.3692], ["H", "2i", 0.2645, 0.3035, 0.543], ["H", "2i", 0.3367, 0.3655, 0.8759], ["H", "2i", 0.3434, -0.0027, 0.1712], ["H", "2i", 0.3649, 0.1393, 0.9741], ["H", "2i", 0.3511, 0.6532, 0.5566], ["H", "2i", 0.3564, 0.4876, 0.7287], ["H", "2i", 0.3793, 0.9993, 0.5692], ["Cd", "2i", 0.207, 0.6341, 0.1804], ["C", "2i", 0.1401, 0.33, 0.5017], ["C", "2i", 0.1976, 0.8701, 0.7906], ["C", "2i", 0.1989, 0.7772, 0.8883], ["C", "2i", 0.2177, 0.3198, 0.2851], ["C", "2i", 0.2525, 0.8275, 0.6698], ["C", "2i", 0.2539, 0.9292, 0.565], ["C", "2i", 0.2563, 0.1743, 0.2846], ["C", "2i", 0.2558, 0.6384, 0.8682], ["C", "2i", 0.2827, 0.3304, 0.0725], ["C", "2i", 0.2934, 0.4184, 0.9631], ["C", "2i", 0.3103, 0.109, 0.1724], ["C", "2i", 0.3236, 0.1868, 0.0638], ["C", "2i", 0.3086, 0.6881, 0.6502], ["C", "2i", 0.3111, 0.5944, 0.7473], ["O", "2i", 0.1661, 0.3994, 0.3848], ["Cl", "2i", 0.0235, 0.2177, 0.7746], ["Cl", "2i", 0.4803, 0.7647, 0.2781]], "relaxed_in": "r²SCAN+rVV10", "starting_structure": "a measured one from the Crystallography Open Database"}, "values": {"sites": {"N1": {"Vzz_1e21_V_per_m2": -5.2, "asymmetry": 0.5, "isotope": "14N", "quadrupole_coupling_size_MHz": 2.57, "highest_NQR_line_MHz": 2.25}, "N2": {"Vzz_1e21_V_per_m2": -6.88, "asymmetry": 0.11, "isotope": "14N", "quadrupole_coupling_size_MHz": 3.4, "highest_NQR_line_MHz": 2.64}, "H1": {"Vzz_1e21_V_per_m2": 2.76, "asymmetry": 0.08, "isotope": "2H", "quadrupole_coupling_size_MHz": 0.191, "highest_NQR_line_MHz": 0.147}, "H2": {"Vzz_1e21_V_per_m2": 2.79, "asymmetry": 0.09, "isotope": "2H", "quadrupole_coupling_size_MHz": 0.192, "highest_NQR_line_MHz": 0.149}, "H3": {"Vzz_1e21_V_per_m2": 2.78, "asymmetry": 0.07, "isotope": "2H", "quadrupole_coupling_size_MHz": 0.192, "highest_NQR_line_MHz": 0.147}, "H4": {"Vzz_1e21_V_per_m2": 2.79, "asymmetry": 0.08, "isotope": "2H", "quadrupole_coupling_size_MHz": 0.193, "highest_NQR_line_MHz": 0.149}, "H5": {"Vzz_1e21_V_per_m2": 2.74, "asymmetry": 0.05, "isotope": "2H", "quadrupole_coupling_size_MHz": 0.19, "highest_NQR_line_MHz": 0.144}, "H6": {"Vzz_1e21_V_per_m2": 2.76, "asymmetry": 0.04, "isotope": "2H", "quadrupole_coupling_size_MHz": 0.191, "highest_NQR_line_MHz": 0.145}, "H7": {"Vzz_1e21_V_per_m2": 2.9, "asymmetry": 0.08, "isotope": "2H", "quadrupole_coupling_size_MHz": 0.201, "highest_NQR_line_MHz": 0.154}, "H8": {"Vzz_1e21_V_per_m2": 2.63, "asymmetry": 0.08, "isotope": "2H", "quadrupole_coupling_size_MHz": 0.182, "highest_NQR_line_MHz": 0.14}, "H9": {"Vzz_1e21_V_per_m2": 2.58, "asymmetry": 0.09, "isotope": "2H", "quadrupole_coupling_size_MHz": 0.178, "highest_NQR_line_MHz": 0.138}, "H10": {"Vzz_1e21_V_per_m2": 2.77, "asymmetry": 0.04, "isotope": "2H", "quadrupole_coupling_size_MHz": 0.191, "highest_NQR_line_MHz": 0.146}, "H11": {"Vzz_1e21_V_per_m2": 2.83, "asymmetry": 0.07, "isotope": "2H", "quadrupole_coupling_size_MHz": 0.195, "highest_NQR_line_MHz": 0.15}, "H12": {"Vzz_1e21_V_per_m2": 2.81, "asymmetry": 0.06, "isotope": "2H", "quadrupole_coupling_size_MHz": 0.194, "highest_NQR_line_MHz": 0.149}, "H13": {"Vzz_1e21_V_per_m2": 2.77, "asymmetry": 0.08, "isotope": "2H", "quadrupole_coupling_size_MHz": 0.192, "highest_NQR_line_MHz": 0.148}, "H14": {"Vzz_1e21_V_per_m2": 2.72, "asymmetry": 0.04, "isotope": "2H", "quadrupole_coupling_size_MHz": 0.188, "highest_NQR_line_MHz": 0.143}, "Cd": {"Vzz_1e21_V_per_m2": 12.3, "asymmetry": 0.9}, "C1": {"Vzz_1e21_V_per_m2": 5.22, "asymmetry": 0.05}, "C2": {"Vzz_1e21_V_per_m2": 3.03, "asymmetry": 0.06}, "C3": {"Vzz_1e21_V_per_m2": 2.84, "asymmetry": 0.33}, "C4": {"Vzz_1e21_V_per_m2": -2.62, "asymmetry": 0.34}, "C5": {"Vzz_1e21_V_per_m2": 3.35, "asymmetry": 0.21}, "C6": {"Vzz_1e21_V_per_m2": 0.83, "asymmetry": 0.35}, "C7": {"Vzz_1e21_V_per_m2": 2.18, "asymmetry": 0.5}, "C8": {"Vzz_1e21_V_per_m2": -2.66, "asymmetry": 0.11}, "C9": {"Vzz_1e21_V_per_m2": -2.47, "asymmetry": 0.92}, "C10": {"Vzz_1e21_V_per_m2": 3.85, "asymmetry": 0.42}, "C11": {"Vzz_1e21_V_per_m2": 4.13, "asymmetry": 0.09}, "C12": {"Vzz_1e21_V_per_m2": 2.76, "asymmetry": 0.13}, "C13": {"Vzz_1e21_V_per_m2": 2.83, "asymmetry": 0.13}, "C14": {"Vzz_1e21_V_per_m2": 2.85, "asymmetry": 0.18}, "O": {"Vzz_1e21_V_per_m2": 16.4, "asymmetry": 0.64, "isotope": "17O", "quadrupole_coupling_size_MHz": 10.1, "highest_NQR_line_MHz": 2.84}, "Cl1": {"Vzz_1e21_V_per_m2": 12.6, "asymmetry": 0.01, "Vzz_axis": "towards a neighbouring Cd", "isotope": "35Cl", "quadrupole_coupling_size_MHz": 24.9, "highest_NQR_line_MHz": 12.4}, "Cl2": {"Vzz_1e21_V_per_m2": 10.2, "asymmetry": 0.15, "Vzz_axis": "towards a neighbouring Cd", "isotope": "35Cl", "quadrupole_coupling_size_MHz": 20.1, "highest_NQR_line_MHz": 10.1}}}, "ground_state": {"method": "r²SCAN+rVV10", "program": "dft", "energy_above_hull_meV_per_atom": 198, "magnetic_order": "none"}, "notes_on_the_results": {"notes": ["By Löwdin's projections, Cl1's p orbital along the axis of Vzz holds 1.78 electrons, and the two across it 1.95 each on average; Cl2's p orbital along the axis of Vzz holds 1.81 electrons, and the two across it 1.95 each on average. These counts move charge from anions to cations, so they compare only between sites with like neighbours, and to about 0.03 electron. In our tests an imbalance of under 0.2 electron followed the gradient poorly.", "Where the asymmetry is near 1, Vzz's sign and axis say little.", "The remaining notes are on the crystal's structure and ground state.", "Its volume ends 7% smaller than in the measured structure from which it began. The calculation leaves out thermal and zero-point expansion."]}, "run_times": {"this_property": ["r²SCAN+rVV10 single point with electric field gradients (68 atoms, 60 k-points): 21 s on 16 vCPUs (AMD EPYC).", "r²SCAN+rVV10 single point (68 atoms, 60 k-points): 39 s on 16 vCPUs (AMD EPYC).", "Together these used 16 vCPU-minutes."]}}